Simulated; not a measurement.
{"formula": "C10H14N2O5", "space_group": "P1", "property": "electric field gradients and quadrupole couplings", "method": {"name": "r²SCAN+rVV10", "program": "dft", "known_error": "In our tests on 74 crystals, 83 quadrupole couplings of various elements lay typically 10% from the measured ones, and within 25% four times in five, though small ones can be far off."}, "notes": ["The gradients are for atoms at rest. Vzz is the tensor's principal value of largest size. A coupling is the size of eQVzz/h, for the isotope's tabulated quadrupole moment Q (Stone, IAEA, INDC(NDS)-0833, 2021). A site's number counts its element's sites in the structure's order.", "Our tests had no ²H, and no ¹⁴N in a molecule. Where water or a CH₃, NH₃ or NH₄ group turns, a measured coupling is an average, and can be far smaller.", "The remaining notes are on the crystal's structure and ground state.", "In a crystal of molecules, the gap in r²SCAN+rVV10 was typically 35 to 45% narrower than by G₀W₀ in our tests."], "caution": "Some of these results are doubtful; see the notes after them.", "structure": {"cell": {"a": 5.708, "b": 9.643, "c": 10.397, "alpha": 107, "beta": 100.12, "gamma": 99.74}, "sites": [["C", "1a", 0, 0, 0], ["C", "1a", 0.0013, 0.1338, 0.227], ["C", "1a", 0.0313, 0.9668, 0.7621], ["C", "1a", 0.0809, 0.474, 0.1052], ["C", "1a", 0.1872, 0.0897, 0.3198], ["C", "1a", 0.1998, 0.5959, 0.8623], ["C", "1a", 0.2131, 0.6376, 0.1838], ["C", "1a", 0.2303, 0.4197, 0.0002], ["C", "1a", 0.2731, 0.7494, 0.4364], ["C", "1a", 0.3502, 0.563, 0.98], ["C", "1a", 0.5052, 0.2349, 0.7224], ["C", "1a", 0.5263, 0.588, 0.3491], ["C", "1a", 0.5717, 0.6807, 0.5941], ["C", "1a", 0.6418, 0.5923, 0.476], ["C", "1a", 0.6799, 0.1379, 0.7352], ["C", "1a", 0.7535, 0.1071, 0.8531], ["C", "1a", 0.7537, 0.0215, 0.1693], ["C", "1a", 0.7787, 0.075, 0.6191], ["C", "1a", 0.7932, 0.9113, 0.041], ["C", "1a", 0.8351, 0.5099, 0.4991], ["H", "1a", 0.0713, 0.4078, 0.1737], ["H", "1a", 0.0873, 0.7111, 0.1951], ["H", "1a", 0.1115, 0.3414, 0.9025], ["H", "1a", 0.1165, 0.0824, 0.4093], ["H", "1a", 0.1527, 0.9468, 0.9904], ["H", "1a", 0.214, 0.9794, 0.2657], ["H", "1a", 0.2047, 0.5121, 0.7651], ["H", "1a", 0.2844, 0.7055, 0.8604], ["H", "1a", 0.3343, 0.8168, 0.6466], ["H", "1a", 0.3409, 0.2743, 0.0775], ["H", "1a", 0.3589, 0.1825, 0.6282], ["H", "1a", 0.4269, 0.2587, 0.8125], ["H", "1a", 0.5263, 0.1711, 0.425], ["H", "1a", 0.5323, 0.5588, 0.9616], ["H", "1a", 0.5201, 0.1448, 0.2097], ["H", "1a", 0.5665, 0.5226, 0.2548], ["H", "1a", 0.5996, 0.3415, 0.7178], ["H", "1a", 0.6265, 0.8686, 0.9586], ["H", "1a", 0.6827, 0.1471, 0.9441], ["H", "1a", 0.7059, 0.9681, 0.2437], ["H", "1a", 0.7725, 0.4216, 0.5399], ["H", "1a", 0.8492, 0.8164, 0.0627], ["H", "1a", 0.8845, 0.4591, 0.4024], ["H", "1a", 0.8681, 0.6263, 0.8117], ["H", "1a", 0.8953, 0.4674, 0.0519], ["H", "1a", 0.9985, 0.5849, 0.5747], ["H", "1a", 0.9816, 0.2451, 0.2817], ["H", "1a", 1.0093, 0.936, 0.5578], ["O", "1a", 0.0815, 0.143, 0.1051], ["O", "1a", 0.1082, 0.8151, 0.4217], ["O", "1a", 0.1912, 0.8972, 0.7737], ["O", "1a", 0.3841, 0.6791, 0.1111], ["O", "1a", 0.4114, 0.1998, 0.3609], ["O", "1a", 0.4191, 0.3561, 0.051], ["O", "1a", 0.5688, 0.0911, 0.1265], ["O", "1a", 0.6555, 0.694, 0.7162], ["O", "1a", 0.726, 0.0899, 0.5039], ["O", "1a", 0.9574, 0.5893, 0.8786], ["N", "1a", 0.346, 0.6621, 0.3273], ["N", "1a", 0.396, 0.757, 0.5646], ["N", "1a", 0.9261, 0.0264, 0.8685], ["N", "1a", 0.9445, 0.9901, 0.6408]], "relaxed_in": "r²SCAN+rVV10", "starting_structure": "a measured one from the Crystallography Open Database"}, "values": {"sites": {"C1": {"Vzz_1e21_V_per_m2": -4.42, "asymmetry": 0.66}, "C2": {"Vzz_1e21_V_per_m2": 4.27, "asymmetry": 0.09}, "C3": {"Vzz_1e21_V_per_m2": 2.12, "asymmetry": 0.66}, "C4": {"Vzz_1e21_V_per_m2": -1.17, "asymmetry": 0.88}, "C5": {"Vzz_1e21_V_per_m2": 3.66, "asymmetry": 0.11}, "C6": {"Vzz_1e21_V_per_m2": 3.41, "asymmetry": 0.26}, "C7": {"Vzz_1e21_V_per_m2": -4.01, "asymmetry": 0.66}, "C8": {"Vzz_1e21_V_per_m2": 3.26, "asymmetry": 0.26}, "C9": {"Vzz_1e21_V_per_m2": 2.09, "asymmetry": 0.67}, "C10": {"Vzz_1e21_V_per_m2": 4.24, "asymmetry": 0.15}, "C11": {"Vzz_1e21_V_per_m2": 1.09, "asymmetry": 0.38}, "C12": {"Vzz_1e21_V_per_m2": -3.59, "asymmetry": 0.57}, "C13": {"Vzz_1e21_V_per_m2": 3.15, "asymmetry": 0.93}, "C14": {"Vzz_1e21_V_per_m2": 1.2, "asymmetry": 0.63}, "C15": {"Vzz_1e21_V_per_m2": 1.16, "asymmetry": 0.67}, "C16": {"Vzz_1e21_V_per_m2": -3.68, "asymmetry": 0.6}, "C17": {"Vzz_1e21_V_per_m2": 3.12, "asymmetry": 0.43}, "C18": {"Vzz_1e21_V_per_m2": 3.16, "asymmetry": 0.94}, "C19": {"Vzz_1e21_V_per_m2": 1.18, "asymmetry": 0.75}, "C20": {"Vzz_1e21_V_per_m2": 0.93, "asymmetry": 0.09}, "H1": {"Vzz_1e21_V_per_m2": 2.83, "asymmetry": 0.02, "isotope": "2H", "quadrupole_coupling_size_MHz": 0.195, "highest_NQR_line_MHz": 0.148}, "H2": {"Vzz_1e21_V_per_m2": 2.63, "asymmetry": 0.03, "isotope": "2H", "quadrupole_coupling_size_MHz": 0.182, "highest_NQR_line_MHz": 0.138}, "H3": {"Vzz_1e21_V_per_m2": 2.66, "asymmetry": 0.05, "isotope": "2H", "quadrupole_coupling_size_MHz": 0.184, "highest_NQR_line_MHz": 0.14}, "H4": {"Vzz_1e21_V_per_m2": 2.67, "asymmetry": 0.07, "isotope": "2H", "quadrupole_coupling_size_MHz": 0.185, "highest_NQR_line_MHz": 0.142}, "H5": {"Vzz_1e21_V_per_m2": 2.56, "asymmetry": 0.05, "isotope": "2H", "quadrupole_coupling_size_MHz": 0.177, "highest_NQR_line_MHz": 0.135}, "H6": {"Vzz_1e21_V_per_m2": 2.63, "asymmetry": 0.08, "isotope": "2H", "quadrupole_coupling_size_MHz": 0.181, "highest_NQR_line_MHz": 0.14}, "H7": {"Vzz_1e21_V_per_m2": 2.6, "asymmetry": 0.06, "isotope": "2H", "quadrupole_coupling_size_MHz": 0.179, "highest_NQR_line_MHz": 0.137}, "H8": {"Vzz_1e21_V_per_m2": 2.65, "asymmetry": 0.06, "isotope": "2H", "quadrupole_coupling_size_MHz": 0.183, "highest_NQR_line_MHz": 0.14}, "H9": {"Vzz_1e21_V_per_m2": 2.57, "asymmetry": 0.19, "isotope": "2H", "quadrupole_coupling_size_MHz": 0.178, "highest_NQR_line_MHz": 0.142}, "H10": {"Vzz_1e21_V_per_m2": 3.73, "asymmetry": 0.13, "isotope": "2H", "quadrupole_coupling_size_MHz": 0.258, "highest_NQR_line_MHz": 0.202}, "H11": {"Vzz_1e21_V_per_m2": 2.82, "asymmetry": 0.03, "isotope": "2H", "quadrupole_coupling_size_MHz": 0.195, "highest_NQR_line_MHz": 0.148}, "H12": {"Vzz_1e21_V_per_m2": 2.77, "asymmetry": 0.04, "isotope": "2H", "quadrupole_coupling_size_MHz": 0.191, "highest_NQR_line_MHz": 0.146}, "H13": {"Vzz_1e21_V_per_m2": 3.22, "asymmetry": 0.15, "isotope": "2H", "quadrupole_coupling_size_MHz": 0.222, "highest_NQR_line_MHz": 0.175}, "H14": {"Vzz_1e21_V_per_m2": 2.62, "asymmetry": 0.06, "isotope": "2H", "quadrupole_coupling_size_MHz": 0.181, "highest_NQR_line_MHz": 0.138}, "H15": {"Vzz_1e21_V_per_m2": 3.27, "asymmetry": 0.16, "isotope": "2H", "quadrupole_coupling_size_MHz": 0.226, "highest_NQR_line_MHz": 0.179}, "H16": {"Vzz_1e21_V_per_m2": 2.6, "asymmetry": 0.11, "isotope": "2H", "quadrupole_coupling_size_MHz": 0.18, "highest_NQR_line_MHz": 0.14}, "H17": {"Vzz_1e21_V_per_m2": 2.73, "asymmetry": 0.04, "isotope": "2H", "quadrupole_coupling_size_MHz": 0.189, "highest_NQR_line_MHz": 0.143}, "H18": {"Vzz_1e21_V_per_m2": 2.78, "asymmetry": 0.03, "isotope": "2H", "quadrupole_coupling_size_MHz": 0.192, "highest_NQR_line_MHz": 0.146}, "H19": {"Vzz_1e21_V_per_m2": 2.58, "asymmetry": 0.09, "isotope": "2H", "quadrupole_coupling_size_MHz": 0.179, "highest_NQR_line_MHz": 0.138}, "H20": {"Vzz_1e21_V_per_m2": 2.63, "asymmetry": 0.08, "isotope": "2H", "quadrupole_coupling_size_MHz": 0.181, "highest_NQR_line_MHz": 0.14}, "H21": {"Vzz_1e21_V_per_m2": 2.78, "asymmetry": 0.03, "isotope": "2H", "quadrupole_coupling_size_MHz": 0.192, "highest_NQR_line_MHz": 0.146}, "H22": {"Vzz_1e21_V_per_m2": 2.79, "asymmetry": 0.02, "isotope": "2H", "quadrupole_coupling_size_MHz": 0.193, "highest_NQR_line_MHz": 0.146}, "H23": {"Vzz_1e21_V_per_m2": 2.84, "asymmetry": 0.04, "isotope": "2H", "quadrupole_coupling_size_MHz": 0.196, "highest_NQR_line_MHz": 0.149}, "H24": {"Vzz_1e21_V_per_m2": 3.49, "asymmetry": 0.15, "isotope": "2H", "quadrupole_coupling_size_MHz": 0.241, "highest_NQR_line_MHz": 0.19}, "H25": {"Vzz_1e21_V_per_m2": 2.76, "asymmetry": 0.05, "isotope": "2H", "quadrupole_coupling_size_MHz": 0.19, "highest_NQR_line_MHz": 0.145}, "H26": {"Vzz_1e21_V_per_m2": 2.79, "asymmetry": 0.02, "isotope": "2H", "quadrupole_coupling_size_MHz": 0.193, "highest_NQR_line_MHz": 0.146}, "H27": {"Vzz_1e21_V_per_m2": 2.71, "asymmetry": 0.07, "isotope": "2H", "quadrupole_coupling_size_MHz": 0.187, "highest_NQR_line_MHz": 0.144}, "H28": {"Vzz_1e21_V_per_m2": 2.64, "asymmetry": 0.19, "isotope": "2H", "quadrupole_coupling_size_MHz": 0.182, "highest_NQR_line_MHz": 0.145}, "O1": {"Vzz_1e21_V_per_m2": -18.4, "asymmetry": 0.92, "isotope": "17O", "quadrupole_coupling_size_MHz": 11.4, "highest_NQR_line_MHz": 3.05}, "O2": {"Vzz_1e21_V_per_m2": -12.5, "asymmetry": 0.74, "isotope": "17O", "quadrupole_coupling_size_MHz": 7.72, "highest_NQR_line_MHz": 2.13}, "O3": {"Vzz_1e21_V_per_m2": -12.6, "asymmetry": 0.73, "isotope": "17O", "quadrupole_coupling_size_MHz": 7.77, "highest_NQR_line_MHz": 2.15}, "O4": {"Vzz_1e21_V_per_m2": 18.4, "asymmetry": 0.96, "isotope": "17O", "quadrupole_coupling_size_MHz": 11.4, "highest_NQR_line_MHz": 3.03}, "O5": {"Vzz_1e21_V_per_m2": -15.5, "asymmetry": 0.98, "isotope": "17O", "quadrupole_coupling_size_MHz": 9.59, "highest_NQR_line_MHz": 2.55}, "O6": {"Vzz_1e21_V_per_m2": -16.5, "asymmetry": 0.94, "isotope": "17O", "quadrupole_coupling_size_MHz": 10.2, "highest_NQR_line_MHz": 2.73}, "O7": {"Vzz_1e21_V_per_m2": -16.3, "asymmetry": 0.96, "isotope": "17O", "quadrupole_coupling_size_MHz": 10.1, "highest_NQR_line_MHz": 2.68}, "O8": {"Vzz_1e21_V_per_m2": -14.3, "asymmetry": 0.39, "isotope": "17O", "quadrupole_coupling_size_MHz": 8.83, "highest_NQR_line_MHz": 2.58}, "O9": {"Vzz_1e21_V_per_m2": -14.1, "asymmetry": 0.42, "isotope": "17O", "quadrupole_coupling_size_MHz": 8.72, "highest_NQR_line_MHz": 2.53}, "O10": {"Vzz_1e21_V_per_m2": -16.4, "asymmetry": 0.97, "isotope": "17O", "quadrupole_coupling_size_MHz": 10.1, "highest_NQR_line_MHz": 2.69}, "N1": {"Vzz_1e21_V_per_m2": -6.97, "asymmetry": 0.11, "Vzz_axis": "at 88° to its shortest bond (to C)", "isotope": "14N", "quadrupole_coupling_size_MHz": 3.44, "highest_NQR_line_MHz": 2.68}, "N2": {"Vzz_1e21_V_per_m2": -5.62, "asymmetry": 0.58, "Vzz_axis": "at 87° to the line to its nearest atom, an H", "isotope": "14N", "quadrupole_coupling_size_MHz": 2.78, "highest_NQR_line_MHz": 2.48}, "N3": {"Vzz_1e21_V_per_m2": -7.03, "asymmetry": 0.08, "Vzz_axis": "at 90° to its shortest bond (to C)", "isotope": "14N", "quadrupole_coupling_size_MHz": 3.48, "highest_NQR_line_MHz": 2.68}, "N4": {"Vzz_1e21_V_per_m2": -5.8, "asymmetry": 0.5, "Vzz_axis": "at 89° to the line to its nearest atom, an H", "isotope": "14N", "quadrupole_coupling_size_MHz": 2.87, "highest_NQR_line_MHz": 2.51}}}, "ground_state": {"method": "r²SCAN+rVV10", "program": "dft", "energy_above_hull_meV_per_atom": 185, "magnetic_order": "none"}, "notes_on_the_results": {"notes": ["By Löwdin's projections, N1's p orbital along the axis of Vzz holds 1.53 electrons, and the two across it 1.19 each on average; N3's p orbital along the axis of Vzz holds 1.52 electrons, and the two across it 1.19 each on average; N4's p orbital along the axis of Vzz holds 1.55 electrons, and the two across it 1.25 each on average. These counts move charge from anions to cations, so they compare only between sites with like neighbours, and to about 0.03 electron. In our tests such counts followed large changes of a gradient, but not always those of about 10%.", "Where the asymmetry is near 1, Vzz's sign and axis say little.", "The remaining notes are on the crystal's structure and ground state.", "Its volume ends 6% smaller than in the measured structure from which it began. The calculation leaves out thermal and zero-point expansion."]}, "run_times": {"this_property": ["r²SCAN+rVV10 single point with electric field gradients (62 atoms, 84 k-points): 30 s on 16 vCPUs (AMD EPYC).", "r²SCAN+rVV10 single point (62 atoms, 84 k-points): 46 s on 16 vCPUs (AMD EPYC).", "Together these used 20 vCPU-minutes."]}}